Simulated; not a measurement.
{"formula": "Sc3PdO", "space_group": "I4/mcm", "property": "electric field gradients and quadrupole couplings", "method": {"name": "r²SCAN", "program": "dft", "known_error": "In our tests on 74 crystals, 83 quadrupole couplings of various elements lay typically 10% from the measured ones, and within 25% four times in five, though small ones can be far off."}, "notes": ["The gradients are for atoms at rest. Vzz is the tensor's principal value of largest size. A coupling is the size of eQVzz/h, for the isotope's tabulated quadrupole moment Q (Stone, IAEA, INDC(NDS)-0833, 2021). A site's number counts its element's sites in the structure's order."], "caution": "Some of these results are doubtful; see the notes after them.", "structure": {"cell": {"a": 6.091, "c": 8.827}, "sites": [["Sc", "4a", 0, 0, 0.25], ["Sc", "8h", 0.1902, 0.6902, 0], ["Pd", "4b", 0, 0.5, 0.25], ["O", "4c", 0, 0, 0]], "relaxed_in": "r²SCAN", "starting_structure": "a calculated one, made by putting other elements into a structure from the Materials Project or the Crystallography Open Database and relaxing it with the learned potential PET-OMat"}, "values": {"sites": {"Sc1": {"Vzz_1e21_V_per_m2": -0.83, "asymmetry": 0.0, "Vzz_axis": "along c (towards a neighbouring O)", "isotope": "45Sc", "quadrupole_coupling_size_MHz": 4.39, "highest_NQR_line_MHz": 0.941}, "Sc2": {"Vzz_1e21_V_per_m2": 0.86, "asymmetry": 0.2, "Vzz_axis": "along c", "isotope": "45Sc", "quadrupole_coupling_size_MHz": 4.58, "highest_NQR_line_MHz": 0.978}, "Pd": {"Vzz_1e21_V_per_m2": null}, "O": {"Vzz_1e21_V_per_m2": 0.19, "asymmetry": 0.0, "isotope": "17O", "quadrupole_coupling_size_MHz": 0.116, "highest_NQR_line_MHz": 0.035}}}, "ground_state": {"method": "r²SCAN", "program": "dft", "energy_above_hull_meV_per_atom": 0, "magnetic_order": "none"}, "notes_on_the_results": {"notes": ["In 10²¹ V/m², Vzz comes out as +1.28 (asymmetry 0.00) at Pd. That isn't given as a value, since it's what is left of large parts that cancel, on which our codes have disagreed.", "At O, a coarser mesh of k-points may change the gradient by up to a quarter, or by 0.04 × 10²¹ V/m² where it is small."]}, "run_times": {"this_property": ["r²SCAN single point with electric field gradients (10 atoms, 2,400 k-points): 17 s on 16 vCPUs (AMD EPYC).", "r²SCAN single point with electric field gradients (10 atoms, 1,152 k-points): 19 s on 4 vCPUs (AMD EPYC).", "Together these used 5.8 vCPU-minutes."]}}